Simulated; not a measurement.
{"formula": "NaCeBe2H8", "space_group": "R-3", "property": "effective masses", "method": {"name": "r²SCAN without spin–orbit coupling or phonons, as the bare bands' conductivity masses, averaged over each edge's carriers at 300 K", "program": "The DFT code and BoltzTraP2 26.3.1"}, "notes": ["A carrier's mass is the harmonic mean over directions.", "The distance to the next band is the least at one k-point, among the states within 0.1 eV of the edge.", "A density-of-states mass is that of one band with both spins which would hold as many carriers.", "The moments are held in their order, which a real crystal may have lost at 300 K. Another order, even of nearly the same energy, can halve or double a heavy mass.", "Values are capped at 50 mₑ. A heavier mass is only rough, and the interpolation's noise can make it far too light.", "Coordinates of k are in the reciprocal axes of the conventional cell.", "The remaining notes are on the crystal's structure and ground state.", "r²SCAN leaves the 4f electron of trivalent Ce at the Fermi level, which can make an insulator a metal. A partly filled 4f shell has several states in r²SCAN, and a calculation can end in one that is up to 0.1 eV per atom above the lowest.", "r²SCAN can choose the wrong magnetic order, or give one to a crystal that really has none."], "caution": "Some of these results are doubtful; see the notes after them.", "values": {"electron_mass_mₑ": 49, "electron_masses_by_direction_mₑ": {"in the ab plane": 38, "along c": "over 50"}, "electron_density_of_states_mass_mₑ": 25, "effective_density_of_conduction_states_at_300_K_per_cm3": 3.1e+21, "conduction_bottom_at": "zone-boundary point k = (0, 0.5, 1)", "distance_to_the_next_conduction_band_of_its_spin_eV": 0.06, "distance_to_the_conduction_bottom_of_the_other_spin_eV": 0.61, "hole_mass_mₑ": "over 50", "hole_masses_by_direction_mₑ": {"in the ab plane": "over 50", "along c": "over 50"}, "hole_density_of_states_mass_mₑ": 24, "effective_density_of_valence_states_at_300_K_per_cm3": 2.9e+21, "valence_top_at": "Γ", "distance_to_the_next_valence_band_of_its_spin_eV": 2.19, "distance_to_the_valence_top_of_the_other_spin_eV": 2.17}, "structure": {"cell": {"a": 4.519, "c": 20.007}, "sites": [["Na", "3a", 0, 0, 0], ["Ce", "3b", 0, 0, 0.5], ["Be", "6c", 0, 0, 0.2447], ["H", "6c", 0, 0, 0.1705], ["H", "18f", 0, 0.416, 0.0707]], "relaxed_in": "r²SCAN", "starting_structure": "a calculated one from the Alexandria database"}, "ground_state": {"method": "r²SCAN", "program": "dft", "energy_above_hull_meV_per_atom": 0, "magnetic_order": "ferromagnetic", "kind_of_order_is_decided_in_this_method": false}, "notes_on_the_results": {"notes": ["Electrons, whose edge lies at the zone-boundary point k = (0, 0.5, 1): 37.5 mₑ in the ab plane and 140 along c, with a harmonic mean of 49.4. Their density-of-states mass, that of one band with both spins which would hold as many carriers as all their valleys do, is 24.8 mₑ. At the edge's own wavevector, the next band of its spin lies 0.13 eV higher. Among the states within 0.1 eV of the edge, that vertical distance falls to about 0.06 eV. The other spin's edge lies about 0.61 eV higher.", "Holes, whose edge lies at Γ: 240 mₑ in the ab plane and 190 along c, with a harmonic mean of 220. Their density-of-states mass, that of one band with both spins which would hold as many carriers as all their valleys do, is 23.9 mₑ. At the edge's own wavevector, the next band of its spin lies 2.19 eV lower. Among the states within 0.1 eV of the edge, that vertical distance is no smaller. The other spin's edge lies about 2.17 eV lower.", "HSE06 puts the conduction bottom at Γ, so the electrons' masses may differ from these.", "The gap of these bands, 0.91 eV, is well under HSE06's, 3.42, so their edges may be other states than the real ones, or have other shapes.", "The conduction band may be cerium's 4f, which r²SCAN misplaces.", "The remaining notes are on the crystal's structure and ground state.", "The magnetic order is undecided, since the lowest states are too close to rank with confidence.", "Beside the open 4f shell of trivalent Ce, the gap in r²SCAN usually opens at the 4f levels, and one of this size was typically a third of HSE06's in our tests."], "on_the_method": {"known_error": "We have no test on magnets or on bands as narrow as its electrons' and holes', whose masses depend strongly on the functional, and whose real carriers often hop as small polarons."}}, "run_times": {"this_property": ["r²SCAN single point with band energies, 4 runs (12 atoms, 338 k-points, spin-polarised): from 7 s (bands at 86 k-points) to 38 s (bands at 320 k-points) on 16 vCPUs, summing to 65 s.", "BoltzTraP2, band interpolation and Boltzmann transport (12 atoms, 4 bands, 99 irreducible k-points): 6 s on 4 vCPUs (AMD EPYC).", "Together these used 18 vCPU-minutes."]}}